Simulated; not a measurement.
{"material": "Pmmn Ag₃Sn(100) on P6₂22 NbSi₂(10-10)", "family": "joints between two conductors", "design": {"substrate": "NbSi2", "film": "Ag3Sn", "fit": 1}, "method": "One abrupt interface between two stoichiometric slabs in vacuum, at 0 K, with the film strained to the substrate. Indices are on the axes of each space group's standard setting. Each crystal was relaxed beforehand in r²SCAN+rVV10 in VASP. The learned potential PET-MAD ranked its faces and endings, and with D3 chose the arrangement, and but for magnetic metals and some other magnets set the film's thinning and inner displacements and each slab's far face, which DFT holds as they are. r²SCAN+rVV10 in our DFT code (PAW, 480 eV, dipole correction) relaxed up to 6 Å on each side of the interface, and the same atoms of each slab alone, for up to three pairs of endings. The values are those of the pair with the highest work of separation less the cost of its two cuts, which is the potential's less what the bare slabs gain in DFT.", "check_against_measurements": {"summary": "The works were compared with published values for 30 pairs. The 6 pairs of solid elements, whose values rest on estimated surface energies, were 0.27 J/m² off (root mean square), but the 24 of a metal on a carbide, nitride or boride, mostly measured as liquid drops and then raised by 28% (the median by which the solid metals' calculated surface energies exceed their liquids' measured surface tensions), were 1.3 J/m² too high on average, and their differences hardly beat predicting none (1.15 against 1.26 J/m²). The work functions of 41 faces, nearly all of elements, were 0.31 eV off, and 0.11 eV too low on average. Works between other compounds, and the distance, are unchecked. About a fifth of the library was added after this comparison: most of its magnets, ordered alloys and semimetals, every crystal of over 24 atoms, and those with Pr, Nd or a noble gas.", "properties": {"work of separation": {"bar": "missed, with an error in a change of 1.18 J/m², against a bar of 0.45 and 1.44 for predicting no change", "least_change_taken_as_resolved": "1.45 J/m²"}, "contact potential": {"bar": "missed, with an error in a change of 0.41 eV, against a bar of 0.30 and 0.82 for predicting no change", "least_change_taken_as_resolved": "0.45 eV"}}}, "warnings": ["Nothing tests how far the two crystals would react in time, or whether this interface could be grown. Other faces, endings or oxygen contents can give very different values."], "caution": "Some of these results are doubtful; see the notes after them.", "substrate": {"formula": "NbSi2", "space_group": "P6_222", "lattice_lengths_A": [4.785, 4.785, 6.576], "face": "(10-10)", "cells_in_the_ending": 1, "outer_planes_before_relaxing": "Nb, Si₂ at 0.7 Å, Si at 1.3 Å, Nb₂ at 2.1 Å", "on_the_relaxed_bare_face": "each element's outermost atom lies at a depth of 0.0 Å for Nb and 0.5 Å for Si", "bare_work_function_eV": 3.61}, "film": {"formula": "Ag3Sn", "space_group": "Pmmn", "lattice_lengths_A": [4.764, 6.022, 5.165], "face": "(100)", "cells_in_the_ending": 1, "outer_planes_before_relaxing": "Ag₃Sn, Ag₃Sn at 2.4 Å", "on_the_relaxed_bare_face": "each element's outermost atom lies at a depth of 0.0 Å for Sn and 0.2 Å for Ag", "note": "The lattice lengths are the unstrained crystal's, and the bare levels the strained film's.", "bare_work_function_eV": 4.52}, "fit": "4 cells of Ag₃Sn(100) on 4 of NbSi₂(10-10), with [01-1] along [1-21-3], in 125.8 Å² and 188 atoms; the film is strained by +3.4% and −2.2% in the plane and −0.4% along its normal", "values": {"work_of_separation_J_per_m2": 2.08, "shortest_distance_across_A": 2.5, "contact_potential_eV": 0.91}, "standard_errors": {}, "definitions": {"work_of_separation_J_per_m2": "The energy to part the interface into two relaxed slabs, with the film still strained.", "shortest_distance_across_A": "The shortest distance between an atom of the substrate and one of the film.", "contact_potential_eV": "The film's work function less the substrate's, on the bare faces that join."}, "search": ["the learned potential PET-MAD, with D3's dispersion, relaxed 30 placings of 3 pairs of endings, and has a work of separation of 2.39 J/m² for this one", "NbSi₂ ends, before relaxing and in one cell of its face, in Nb, Si₂ at 0.7 Å, Si at 1.3 Å, Nb₂ at 2.1 Å", "Ag₃Sn ends, before relaxing and in one cell of its face, in Ag₃Sn, Ag₃Sn at 2.4 Å"], "other_endings": ["in the same DFT with NbSi₂ ending in Si₂, Si at 0.7 Å, Nb₂ at 1.4 Å, Si at 2.2 Å, which ranks 0.33 J/m² behind: contact potential +0.06 eV and work of separation 1.74 J/m², with a bare work function of 4.46 eV for NbSi₂ and Ag–Si nearest across (its joined cell's furthest atom, of Ag, moved 0.66 Å)", "in the same DFT with NbSi₂ ending in Si₂, Nb at 0.7 Å, Si₂ at 1.3 Å, Si at 2.0 Å, which ranks 0.51 J/m² behind: contact potential −0.24 eV and work of separation 1.78 J/m², with a bare work function of 4.76 eV for NbSi₂ and Ag–Si nearest across (its joined cell's furthest atom, of Ag, moved 0.73 Å; less sure, for a rearranged bare slab)"], "bonding": "shortest distance across 2.50 Å (Ag–Si, the film's atom first); contacts within 1.17 times their covalent radii and 0.7 Å of both atoms' shortest: Ag–Si 9.5 per nm² at 2.50–2.92 Å, Sn–Nb 4.8 per nm² at 2.80–3.50 Å, Ag–Nb 11.1 per nm² at 2.81–3.27 Å", "structure": {"cell_A": [[4.785, 6.576, 0.0], [-14.354, 6.576, 0.0], [0.0, 0.0, 36.0]], "symbols": "Si Si Si Nb Nb Si Si Si Nb Si Si Si Nb Nb Si Si Si Nb Si Si Si Nb Nb Si Si Si Nb Si Si Si Nb Nb Si Si Si Nb Si Si Si Nb Nb Si Si Si Nb Si Si Si Nb Nb Si Si Si Nb Si Si Si Nb Nb Si Si Si Nb Si Si Si Nb Nb Si Si Si Nb Si Si Si Nb Nb Si Si Si Nb Si Si Si Nb Nb Si Si Si Nb Si Si Si Nb Nb Si Si Si Nb Si Si Si Nb Nb Si Si Si Nb Ag Ag Ag Sn Ag Ag Ag Sn Ag Ag Ag Sn Ag Ag Ag Sn Ag Ag Ag Sn Ag Ag Ag Sn Ag Ag Ag Sn Ag Ag Ag Sn Ag Ag Ag Sn Ag Ag Ag Sn Ag Ag Ag Sn Ag Ag Ag Sn Ag Ag Ag Sn Ag Ag Ag Sn Ag Ag Ag Sn Ag Ag Ag Sn Ag Ag Ag Sn Ag Ag Ag Sn Ag Ag Ag Sn Ag Ag Ag Sn", "substrate_atoms": 108, "positions_from_the_learned_potential_A": [[-8.53, 6.82, 6.52], [-5.82, 10.72, 6.53], [-7.17, 8.76, 6.93], [-6.02, 6.55, 7.65], [-8.33, 10.98, 7.64], [-4.78, 8.76, 8.25], [-5.91, 10.98, 9.08], [-8.44, 6.55, 9.08], [-7.18, 8.77, 9.7], [-5.93, 6.59, 10.35], [-8.43, 10.94, 10.35], [-9.57, 8.77, 10.97], [-8.37, 6.58, 11.75], [-5.98, 10.96, 11.75], [-7.18, 8.77, 12.5], [-8.31, 10.96, 13.17], [-6.04, 6.58, 13.16], [-4.79, 8.77, 13.79], [-8.32, 6.58, 14.48], [-6.03, 10.96, 14.47], [-7.17, 8.77, 15.1], [-5.97, 6.59, 15.86], [-8.37, 10.94, 15.84], [-4.8, 8.79, 16.74], [-6.02, 10.94, 17.2], [-8.3, 6.62, 17.2], [-7.2, 8.82, 17.84], [-3.75, 6.82, 6.52], [-5.82, 4.14, 6.53], [-2.39, 8.76, 6.93], [-1.24, 6.55, 7.65], [-8.33, 4.4, 7.64], [0.0, 8.76, 8.25], [-5.91, 4.41, 9.08], [-3.66, 6.55, 9.08], [-2.39, 8.77, 9.7], [-1.14, 6.59, 10.35], [-8.43, 4.37, 10.35], [-4.78, 8.77, 10.97], [-3.59, 6.58, 11.75], [-5.98, 4.38, 11.75], [-2.39, 8.77, 12.5], [-8.32, 4.39, 13.17], [-1.26, 6.58, 13.15], [0.0, 8.76, 13.79], [-3.54, 6.57, 14.44], [-6.04, 4.39, 14.44], [-2.4, 8.77, 15.08], [-1.19, 6.58, 15.81], [-8.37, 4.38, 15.86], [0.03, 8.72, 16.72], [-6.0, 4.25, 17.06], [-3.52, 6.66, 17.06], [-2.37, 8.73, 17.8], [-13.32, 6.82, 6.52], [-10.61, 10.72, 6.53], [-11.96, 8.76, 6.93], [-10.81, 6.55, 7.65], [1.24, 4.4, 7.64], [-9.57, 8.76, 8.25], [-10.7, 10.98, 9.08], [-13.22, 6.55, 9.08], [-11.96, 8.77, 9.7], [-10.71, 6.59, 10.35], [1.14, 4.37, 10.35], [0.0, 2.19, 10.97], [-13.16, 6.58, 11.75], [-10.77, 10.96, 11.75], [-11.96, 8.76, 12.5], [1.26, 4.38, 13.15], [-10.82, 6.57, 13.17], [-9.57, 8.77, 13.8], [-13.1, 6.57, 14.47], [-10.83, 10.96, 14.45], [-11.96, 8.77, 15.11], [-10.75, 6.59, 15.88], [1.17, 4.37, 15.84], [-9.6, 8.78, 16.75], [-10.85, 10.9, 17.12], [-13.09, 6.62, 17.17], [-12.03, 8.82, 17.86], [1.04, 6.82, 6.52], [-1.04, 4.14, 6.53], [-2.39, 2.19, 6.93], [3.55, 6.55, 7.65], [-3.54, 4.4, 7.64], [0.0, 2.19, 8.25], [-1.13, 4.41, 9.08], [1.13, 6.55, 9.08], [-2.39, 2.19, 9.7], [3.64, 6.59, 10.35], [-3.64, 4.37, 10.35], [-4.78, 2.19, 10.97], [1.2, 6.58, 11.75], [-1.2, 4.38, 11.75], [-2.39, 2.19, 12.49], [-3.53, 4.38, 13.15], [3.53, 6.57, 13.16], [0.0, 2.18, 13.79], [1.26, 6.57, 14.46], [-1.25, 4.38, 14.43], [-2.39, 2.18, 15.07], [3.6, 6.58, 15.85], [-3.61, 4.36, 15.82], [0.0, 2.17, 16.67], [-1.32, 4.29, 17.04], [1.27, 6.61, 17.18], [-2.35, 2.15, 17.79], [-11.53, 9.47, 29.2], [3.75, 5.74, 29.2], [0.68, 4.91, 29.21], [-0.17, 2.07, 29.48], [-0.98, 5.28, 26.87], [-10.18, 10.61, 26.89], [1.07, 3.18, 26.89], [2.02, 6.04, 26.88], [-11.52, 9.44, 24.5], [3.71, 5.71, 24.5], [0.73, 4.87, 24.5], [-0.16, 2.05, 24.5], [-0.93, 5.25, 22.07], [-10.06, 10.56, 22.23], [1.05, 3.09, 22.2], [2.05, 5.87, 22.24], [2.59, 4.02, 20.06], [3.9, 6.18, 18.85], [0.32, 4.94, 18.83], [-0.09, 2.21, 19.78], [-4.35, 6.18, 29.2], [-3.43, 9.03, 29.2], [-6.49, 8.19, 29.21], [-7.34, 5.36, 29.48], [-8.15, 8.57, 26.87], [-3.0, 7.33, 26.89], [-6.11, 6.47, 26.89], [-5.16, 9.32, 26.88], [-4.34, 6.15, 24.5], [-3.47, 9.0, 24.5], [-6.45, 8.16, 24.5], [-7.34, 5.34, 24.5], [-8.09, 8.46, 22.04], [-3.09, 7.41, 22.14], [-5.91, 6.5, 22.14], [-5.21, 9.4, 22.17], [-4.83, 5.56, 18.88], [-4.7, 8.19, 19.69], [-7.26, 6.85, 19.82], [-8.04, 4.25, 19.39], [1.63, 7.83, 29.2], [-2.23, 4.1, 29.2], [-5.3, 3.26, 29.21], [-1.36, 7.0, 29.48], [-6.96, 3.64, 26.87], [-1.81, 2.39, 26.89], [-0.12, 8.12, 26.89], [-3.96, 4.39, 26.88], [1.64, 7.79, 24.5], [-2.27, 4.06, 24.5], [-5.25, 3.23, 24.5], [-1.36, 6.98, 24.5], [-6.87, 3.65, 22.04], [-1.94, 2.37, 22.05], [-0.09, 8.11, 22.19], [-3.98, 4.44, 22.03], [1.52, 7.21, 19.97], [-2.32, 4.23, 19.75], [-4.89, 2.92, 19.67], [-1.58, 7.0, 19.81], [-5.55, 11.11, 29.2], [-9.41, 7.39, 29.2], [-12.47, 6.55, 29.21], [-8.54, 10.29, 29.48], [0.22, 0.35, 26.87], [-8.98, 5.68, 26.89], [-7.3, 11.4, 26.89], [-11.14, 7.68, 26.88], [-5.54, 11.08, 24.5], [-9.45, 7.35, 24.5], [-12.43, 6.52, 24.5], [-8.54, 10.27, 24.5], [0.1, 0.29, 22.09], [-9.0, 5.66, 21.91], [-7.29, 11.52, 22.17], [-11.04, 7.74, 21.87], [-6.06, 10.82, 19.77], [-9.95, 7.12, 19.19], [-12.6, 6.51, 19.78], [-8.95, 10.18, 19.66]], "relaxed_positions_A": [[-8.53, 6.82, 6.52], [-5.82, 10.72, 6.53], [-7.17, 8.76, 6.93], [-6.02, 6.55, 7.65], [-8.33, 10.98, 7.64], [-4.78, 8.76, 8.25], [-5.91, 10.98, 9.08], [-8.44, 6.55, 9.08], [-7.18, 8.77, 9.7], [-5.93, 6.59, 10.35], [-8.43, 10.94, 10.35], [-9.57, 8.77, 10.97], [-8.37, 6.58, 11.75], [-5.98, 10.96, 11.75], [-7.18, 8.77, 12.5], [-8.31, 10.96, 13.19], [-6.04, 6.58, 13.18], [-4.79, 8.77, 13.81], [-8.32, 6.59, 14.5], [-6.04, 10.96, 14.5], [-7.17, 8.76, 15.11], [-5.98, 6.58, 15.91], [-8.36, 10.94, 15.89], [-4.8, 8.8, 16.72], [-6.0, 10.94, 17.26], [-8.3, 6.59, 17.28], [-7.2, 8.8, 17.86], [-3.75, 6.82, 6.52], [-5.82, 4.14, 6.53], [-2.39, 8.76, 6.93], [-1.24, 6.55, 7.65], [-8.33, 4.4, 7.64], [0.0, 8.76, 8.25], [-5.91, 4.41, 9.08], [-3.66, 6.55, 9.08], [-2.39, 8.77, 9.7], [-1.14, 6.59, 10.35], [-8.43, 4.37, 10.35], [-4.78, 8.77, 10.97], [-3.59, 6.58, 11.75], [-5.98, 4.38, 11.75], [-2.4, 8.77, 12.48], [-8.32, 4.39, 13.18], [-1.26, 6.58, 13.16], [-0.0, 8.77, 13.81], [-3.53, 6.58, 14.45], [-6.04, 4.39, 14.47], [-2.4, 8.77, 15.07], [-1.21, 6.59, 15.85], [-8.36, 4.38, 15.91], [0.04, 8.72, 16.69], [-5.99, 4.24, 17.11], [-3.54, 6.68, 17.08], [-2.35, 8.71, 17.81], [-13.32, 6.82, 6.52], [-10.61, 10.72, 6.53], [-11.96, 8.76, 6.93], [-10.81, 6.55, 7.65], [1.24, 4.4, 7.64], [-9.57, 8.76, 8.25], [-10.7, 10.98, 9.08], [-13.22, 6.55, 9.08], [-11.96, 8.77, 9.7], [-10.71, 6.59, 10.35], [1.14, 4.37, 10.35], [0.0, 2.19, 10.97], [-13.16, 6.58, 11.75], [-10.77, 10.96, 11.75], [-11.96, 8.76, 12.49], [1.25, 4.38, 13.16], [-10.82, 6.57, 13.19], [-9.57, 8.77, 13.83], [-13.09, 6.58, 14.48], [-10.83, 10.95, 14.47], [-11.97, 8.77, 15.11], [-10.76, 6.6, 15.93], [1.16, 4.37, 15.88], [-9.58, 8.79, 16.72], [-10.86, 10.91, 17.16], [-13.09, 6.63, 17.2], [-12.04, 8.81, 17.87], [1.04, 6.82, 6.52], [-1.04, 4.14, 6.53], [-2.39, 2.19, 6.93], [3.55, 6.55, 7.65], [-3.54, 4.4, 7.64], [0.0, 2.19, 8.25], [-1.13, 4.41, 9.08], [1.13, 6.55, 9.08], [-2.39, 2.19, 9.7], [3.64, 6.59, 10.35], [-3.64, 4.37, 10.35], [-4.78, 2.19, 10.97], [1.2, 6.58, 11.75], [-1.2, 4.38, 11.75], [-2.39, 2.19, 12.48], [-3.54, 4.38, 13.16], [3.53, 6.57, 13.16], [0.0, 2.19, 13.8], [1.25, 6.58, 14.47], [-1.26, 4.38, 14.44], [-2.39, 2.18, 15.07], [3.6, 6.58, 15.87], [-3.59, 4.36, 15.86], [-0.0, 2.17, 16.68], [-1.3, 4.28, 17.07], [1.31, 6.59, 17.24], [-2.36, 2.16, 17.81], [-11.56, 9.41, 29.3], [3.72, 5.68, 29.3], [0.66, 4.84, 29.31], [-0.19, 2.01, 29.58], [-1.01, 5.22, 26.97], [-10.21, 10.55, 26.98], [1.04, 3.12, 26.99], [1.99, 5.97, 26.98], [-11.55, 9.37, 24.6], [3.68, 5.65, 24.6], [0.7, 4.81, 24.6], [-0.19, 1.99, 24.59], [-1.0, 5.22, 22.18], [-10.13, 10.54, 22.3], [1.02, 3.09, 22.25], [2.02, 5.87, 22.34], [2.59, 4.02, 20.09], [4.0, 6.14, 18.9], [0.29, 4.95, 18.88], [-0.08, 2.22, 19.77], [-4.38, 6.12, 29.3], [-3.46, 8.97, 29.3], [-6.52, 8.13, 29.31], [-7.37, 5.3, 29.58], [-8.18, 8.51, 26.97], [-3.03, 7.26, 26.98], [-6.13, 6.41, 26.99], [-5.19, 9.26, 26.98], [-4.37, 6.09, 24.6], [-3.5, 8.93, 24.6], [-6.48, 8.1, 24.6], [-7.37, 5.27, 24.59], [-8.11, 8.43, 22.14], [-3.1, 7.34, 22.22], [-5.94, 6.46, 22.23], [-5.22, 9.37, 22.25], [-4.8, 5.55, 18.93], [-4.66, 8.17, 19.74], [-7.23, 6.84, 19.88], [-8.08, 4.24, 19.39], [1.6, 7.76, 29.3], [-2.26, 4.04, 29.3], [-5.32, 3.2, 29.31], [-1.39, 6.94, 29.58], [-6.99, 3.58, 26.97], [-1.83, 2.33, 26.98], [-0.15, 8.05, 26.99], [-3.99, 4.33, 26.98], [1.61, 7.73, 24.6], [-2.3, 4.0, 24.6], [-5.28, 3.17, 24.6], [-1.39, 6.92, 24.59], [-6.92, 3.58, 22.14], [-1.93, 2.35, 22.1], [-0.09, 8.07, 22.25], [-4.01, 4.39, 22.09], [1.58, 7.2, 20.01], [-2.31, 4.21, 19.8], [-4.91, 2.92, 19.71], [-1.51, 6.98, 19.88], [-5.57, 11.05, 29.3], [-9.44, 7.32, 29.3], [-12.5, 6.49, 29.31], [-8.57, 10.23, 29.58], [0.19, 0.29, 26.97], [-9.01, 5.62, 26.98], [-7.33, 11.34, 26.99], [-11.17, 7.62, 26.98], [-5.57, 11.02, 24.6], [-9.48, 7.29, 24.6], [-12.46, 6.45, 24.6], [-8.56, 10.21, 24.59], [0.1, 0.27, 22.16], [-8.98, 5.63, 21.96], [-7.33, 11.45, 22.23], [-11.07, 7.69, 22.03], [-6.05, 10.86, 19.82], [-9.89, 7.28, 19.32], [-12.53, 6.55, 19.83], [-8.91, 10.18, 19.76]], "largest_force_eV_per_A": 0.035}, "notes_on_the_results": {"warnings": ["The joined cell has rearranged, moving an atom of Ag in Ag₃Sn by 1.5 Å, and another search could end elsewhere."]}, "run_times": ["structure search with the learned potential PET-MAD and D3 (188 atoms): 356 s on 16 vCPUs (Intel Xeon).", "r²SCAN+rVV10 relaxation of a slab in our DFT code, 7 runs (80 to 188 atoms): 98 to 2,219 s each on 16 vCPUs (AMD EPYC, Intel Xeon).", "r²SCAN+rVV10 single point of a slab in our DFT code, 7 runs (80 to 188 atoms): 65 to 433 s each on 16 vCPUs (AMD EPYC, Intel Xeon)."]}